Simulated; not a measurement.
{"subject": "Diffusion of Ag along the coincidence interface of Cu(111) with Al-terminated wurtzite AlN(0001)", "series": ["Solutes and the host's own atoms diffusing along the coincidence interface of Cu(111) with Al-terminated wurtzite AlN(0001), in which the moving element changes", "Diffusion of Ag along interfaces of Cu (fcc), in which the liner or cap changes"], "method": "Plane-wave PAW r²SCAN, at a cutoff of 510 eV, with no spin–orbit coupling, zero-point energy, tunnelling or entropy. The periodic cell has 163 sites and one defect, 9.1 Å from its images. Its size is fixed, as are the atoms at its second interface, 14.5 Å away through the Cu and 10.3 Å on the other side. The perfect crystal's cell has 108 sites, and meshes that are about as dense. A learned potential proposed the defect's forms and the hops between them, some of several atoms at once, from 4.5 Å into the Cu, where heights are negative, to 1.0 Å beyond the interface. The guest wasn't tried on the sites of the AlN or inside that, where it may lie lower. An optimiser of ours then relaxed on r²SCAN's forces the forms that might be lowest, and the forms and saddles of the lowest routes, aiming at 0.03 eV/Å, on 6 k-points and with a Gaussian smearing of 0.25 eV. Those runs had no spin. Hops in which atoms pass from site to site in a ring round the cell were left out. Each relaxed hop was traced from end to end, in steps that move no atom by more than about 1 Å, so a short one may have no points but its ends and its top. No frequencies were calculated. Each energy is a single point on 34 k-points, with a search for lower electronic states, extrapolated from a smearing of 0.15 eV. There the program solves a few k-points and interpolates to the rest, and the search's trials take a coarser mesh. The other methods are such single points on r²SCAN's deciding structures, on 34 k-points, scaled to their own volume of Cu: PBEsol (480 eV, lengths × 0.9964) and RPBE (480 eV, lengths × 1.0269). Lengths, charges and moments are r²SCAN's. A route is a chain of hops that carries Ag on without end, at least partly along the named direction, and its migration barrier is its highest point over that defect's lowest form. A guest and its vacancy or extra atom travel together, within about half the cell's width, so routes on which they part are left out. Each activation energy counts from the lowest state in its own cell, so where the interface binds the mover it can have a higher one than the crystal and still carry more. An activation energy adds the cost of forming that defect from the lowest state of Ag in the same cell, with the host's atoms taken from or given to the perfect crystal.", "known_errors": "In random cases without a gap, a second search, twice as hard and on another potential, changed the easiest direction's value by 0.03 eV on average (2% of the mean value), and by over 0.1 eV in 4 of 32, and the other direction's by 0.02 eV on average (1% of the mean value), and by over 0.1 eV in 3 of 32. In tests, mostly of metals' grain boundaries, a new search in a cell of about twice the area changed the easiest direction's value by 0.15 eV on average (8% of the mean value), and by over 0.1 eV in 7 of 12, and the other direction's by 0.13 eV on average (6% of the mean value), and by over 0.1 eV in 3 of 11. One ordered boundary or interface at 0 K isn't a real one, which is more disordered and has many routes.", "lab_check": "This sort missed its lab check, of activation energies along wires' interfaces. Differences between liners or caps were off by 0.39 eV, or 128% of their measured size. Real liners and caps are often amorphous, and ours are crystals.", "clean_interface": {"method": "r²SCAN", "surface_cells_of_wire_and_partner": [13, 9], "angle_between_their_shortest_lattice_vectors_deg": 13.9, "wire_strain_percent": 0, "partner_principal_strains_percent": [-2.2, -2.2], "wire_thickness_A": 14.5, "partner_thickness_A": 10.4, "wire_atoms_in_a_full_layer": 13, "wire_atoms_added_at_the_interface": 0, "wires_outer_layers": [{"atoms": 13, "spacing_from_the_partners_first_layer_A": 2.35}], "pairs_across_the_interface": {"Cu-Al": {"shortest_A": 2.49, "within_3.04_A": {"pairs_per_nm2": 26.4, "mean_A": 2.69}}, "Cu-N": {"shortest_A": 2.97}}, "work_of_separation_J_m2": 3.15, "work_of_parting_one_layer_within_the_wire_J_m2": 2.78, "found_by": "learned potentials' searches over translations and the number of the wire's atoms, with the lowest forms relaxed in r²SCAN. The orientation and termination were chosen, and the interface was kept sharp."}, "in_the_perfect_crystal": [{"defect": "Ag on a site", "searched": {"PET-MAD": {"starts": 5, "forms": 1}, "r²SCAN": {"forms": 1}}, "forms": [{"form": "A", "Ag": {"neighbours_A": {"Cu": [2.59, 2.59, 2.59, 2.59, 2.59, 2.59, 2.59, 2.59, 2.59, 2.59, 2.59, 2.6]}, "next_atom_beyond_those_A": 3.57, "Voronoi_volume_A3": 12.3, "from_the_nearest_Cu_site_A": 0.0, "Bader_charge_e": -0.17}, "over_the_lowest_form_eV": {"r²SCAN": 0.0}}], "lowest_form_over_the_lowest_state_of_Ag_here_eV": {"r²SCAN": 0.0, "PBEsol": 0.0, "RPBE": 0.0}}, {"defect": "Ag in place of Cu, with one Cu vacancy", "searched": {"PET-MAD": {"starts": 20, "forms": 6, "paths": 13}, "r²SCAN": {"forms": 2, "paths": 2, "further_tops_looked_at": 1}}, "forms": [{"form": "A", "Ag": {"neighbours_A": {"Cu": [2.55, 2.55, 2.55, 2.55, 2.59, 2.59, 2.63, 2.64, 2.64, 2.64, 2.69]}, "next_atom_beyond_those_A": 3.43, "Voronoi_volume_A3": 13.5, "from_the_nearest_Cu_site_A": 0.14, "Bader_charge_e": -0.15}, "emptiest_Cu_site_before_it_was_emptied": {"neighbours_A": {"Cu": [2.53, 2.53, 2.53, 2.53, 2.53, 2.53, 2.53, 2.53, 2.53, 2.53, 2.53, 2.53]}, "next_atom_beyond_those_A": 3.58, "Voronoi_volume_A3": 11.4}, "nearest_atom_to_that_site_now_A": 2.38, "Ag_to_that_A": 2.38, "over_the_lowest_form_eV": {"r²SCAN": 0.0}}, {"form": "B", "Ag": {"neighbours_A": {"Cu": [2.58, 2.59, 2.59, 2.59, 2.59, 2.59, 2.6, 2.6, 2.6, 2.6, 2.6, 2.6]}, "next_atom_beyond_those_A": 3.56, "Voronoi_volume_A3": 12.3, "from_the_nearest_Cu_site_A": 0.02, "Bader_charge_e": -0.17}, "emptiest_Cu_site_before_it_was_emptied": {"neighbours_A": {"Cu": [2.53, 2.53, 2.53, 2.53, 2.53, 2.53, 2.53, 2.53, 2.53, 2.53, 2.53, 2.53]}, "next_atom_beyond_those_A": 3.58, "Voronoi_volume_A3": 11.4}, "nearest_atom_to_that_site_now_A": 2.45, "Ag_to_that_A": 4.36, "over_the_lowest_form_eV": {"r²SCAN": 0.15}}], "lowest_form_over_the_lowest_state_of_Ag_here_eV": {"r²SCAN": 1.0, "PBEsol": 1.11, "RPBE": 0.87}, "main_hops": [{"hop": 1, "between_forms": ["A", "A"], "atoms_that_move_A": [["Ag", 2.24]], "Ag_at_the_top": {"neighbours_A": {"Cu": [2.44, 2.44, 2.44, 2.44, 2.77, 2.77, 2.77, 2.77]}, "next_atom_beyond_those_A": 3.3, "Voronoi_volume_A3": 15.3, "Bader_charge_e": -0.05}, "top_over_its_two_ends_eV": {"r²SCAN": [0.63, 0.63]}, "top_over_the_lowest_form_eV": {"r²SCAN": 0.63}}, {"hop": 2, "between_forms": ["A", "B"], "atoms_that_move_A": [["Cu", 2.43]], "Cu_at_the_top": {"neighbours_A": {"Cu": [2.34, 2.34, 2.34, 2.34]}, "next_atom_beyond_those_A": 2.72, "Voronoi_volume_A3": 14.4, "Bader_charge_e": 0.08}, "top_over_its_two_ends_eV": {"r²SCAN": [0.8, 0.65]}, "top_over_the_lowest_form_eV": {"r²SCAN": 0.8}}], "lowest_route_in_any_direction": {"hops_in_a_repeat": 7, "repeat_A": 2.53, "highest_hop": 2, "migration_barrier_eV": {"r²SCAN": 0.8, "PBEsol": 0.81, "RPBE": 0.69}}}, {"defect": "Ag as an interstitial, or on a site beside an interstitial Cu atom", "not_calculated": "The learned potential put this defect's forms, and any routes that it found, over 1 eV above another's."}], "at_the_interface": [{"defect": "Ag on a site", "searched": {"PET-MAD": {"starts": 26, "forms": 10}, "r²SCAN": {"forms": 6}}, "forms": [{"form": "A", "Ag": {"height_A": -1.06, "neighbours_A": {"Cu": [2.58, 2.59, 2.6, 2.6, 2.61, 2.61, 2.66, 2.68, 2.69], "Al": [2.72, 2.81]}, "next_atom_beyond_those_A": 3.13, "Voronoi_volume_A3": 13.7, "from_the_nearest_Cu_site_A": 0.09}, "over_the_lowest_form_eV": {"r²SCAN": 0.0}}, {"form": "B", "Ag": {"height_A": -1.04, "neighbours_A": {"Cu": [2.58, 2.6, 2.6, 2.61, 2.61, 2.61, 2.67, 2.69, 2.69], "Al": [2.72, 2.8, 3.15], "N": [2.93]}, "next_atom_beyond_those_A": 3.66, "Voronoi_volume_A3": 13.6, "from_the_nearest_Cu_site_A": 0.07}, "over_the_lowest_form_eV": {"r²SCAN": 0.02}}, {"form": "C", "Ag": {"height_A": -1.11, "neighbours_A": {"Al": [2.57], "Cu": [2.58, 2.58, 2.59, 2.59, 2.61, 2.62, 2.65, 2.65, 2.65]}, "next_atom_beyond_those_A": 3.13, "Voronoi_volume_A3": 13.7, "from_the_nearest_Cu_site_A": 0.13}, "over_the_lowest_form_eV": {"r²SCAN": 0.05}}], "lowest_form_over_the_lowest_state_of_Ag_here_eV": {"r²SCAN": 0.0, "PBEsol": 0.0, "RPBE": 0.0}}, {"defect": "Ag in place of Cu, with one Cu vacancy", "searched": {"PET-MAD": {"starts": 240, "forms": 212, "paths": 751}, "r²SCAN": {"forms": 35, "paths": 19, "further_tops_looked_at": 34}}, "forms": [{"form": "A", "Ag": {"height_A": -1.14, "neighbours_A": {"Cu": [2.56, 2.57, 2.57, 2.61, 2.61, 2.63, 2.64, 2.65], "Al": [2.75, 2.91, 3.17]}, "next_atom_beyond_those_A": 3.26, "Voronoi_volume_A3": 14.6, "from_the_nearest_Cu_site_A": 0.07}, "emptiest_Cu_site_before_it_was_emptied": {"height_A": -3.27, "neighbours_A": {"Cu": [2.51, 2.51, 2.52, 2.52, 2.52, 2.52, 2.53, 2.53, 2.53, 2.53, 2.58, 2.58]}, "next_atom_beyond_those_A": 3.56, "Voronoi_volume_A3": 11.5}, "nearest_atom_to_that_site_now_A": 2.46, "Ag_to_that_A": 2.54, "over_the_lowest_form_eV": {"r²SCAN": 0.0}}, {"form": "B", "Ag": {"height_A": -1.23, "neighbours_A": {"Cu": [2.55, 2.56, 2.58, 2.6, 2.61, 2.62, 2.63, 2.63], "Al": [2.63]}, "next_atom_beyond_those_A": 3.23, "Voronoi_volume_A3": 14.8, "from_the_nearest_Cu_site_A": 0.09}, "emptiest_Cu_site_before_it_was_emptied": {"height_A": -3.27, "neighbours_A": {"Cu": [2.51, 2.51, 2.52, 2.52, 2.52, 2.52, 2.53, 2.53, 2.53, 2.53, 2.58, 2.58]}, "next_atom_beyond_those_A": 3.56, "Voronoi_volume_A3": 11.5}, "nearest_atom_to_that_site_now_A": 2.45, "Ag_to_that_A": 2.46, "over_the_lowest_form_eV": {"r²SCAN": 0.01}}, {"form": "C", "Ag": {"height_A": -1.14, "neighbours_A": {"Cu": [2.54, 2.57, 2.58, 2.6, 2.62, 2.64, 2.65, 2.65], "Al": [2.81, 2.83]}, "next_atom_beyond_those_A": 3.16, "Voronoi_volume_A3": 14.7, "from_the_nearest_Cu_site_A": 0.11, "Bader_charge_e": -0.43}, "emptiest_Cu_site_before_it_was_emptied": {"height_A": -3.25, "neighbours_A": {"Cu": [2.52, 2.52, 2.52, 2.52, 2.52, 2.53, 2.53, 2.53, 2.54, 2.54, 2.56, 2.59]}, "next_atom_beyond_those_A": 3.54, "Voronoi_volume_A3": 11.5}, "nearest_atom_to_that_site_now_A": 2.44, "Ag_to_that_A": 2.5, "over_the_lowest_form_eV": {"r²SCAN": 0.04}}, {"form": "D", "Ag": {"height_A": -1.07, "neighbours_A": {"Cu": [2.57, 2.58, 2.62, 2.64, 2.65, 2.66, 2.66, 2.69], "Al": [2.7, 2.81]}, "next_atom_beyond_those_A": 3.15, "Voronoi_volume_A3": 15.1, "from_the_nearest_Cu_site_A": 0.09, "Bader_charge_e": -0.53}, "emptiest_Cu_site_before_it_was_emptied": {"height_A": -1.14, "neighbours_A": {"Cu": [2.51, 2.52, 2.54, 2.54, 2.54, 2.55, 2.56, 2.58, 2.58], "Al": [2.72, 2.85]}, "next_atom_beyond_those_A": 3.21, "Voronoi_volume_A3": 12.8}, "nearest_atom_to_that_site_now_A": 2.41, "Ag_to_that_A": 2.48, "over_the_lowest_form_eV": {"r²SCAN": 0.11}}, {"form": "E", "Ag": {"height_A": -1.07, "neighbours_A": {"Cu": [2.58, 2.59, 2.6, 2.6, 2.63, 2.68, 2.68, 2.72], "Al": [2.7, 2.85, 3.11]}, "next_atom_beyond_those_A": 3.24, "Voronoi_volume_A3": 15.1, "from_the_nearest_Cu_site_A": 0.09, "Bader_charge_e": -0.53}, "emptiest_Cu_site_before_it_was_emptied": {"height_A": -1.14, "neighbours_A": {"Cu": [2.51, 2.52, 2.54, 2.54, 2.54, 2.55, 2.56, 2.58, 2.58], "Al": [2.72, 2.85]}, "next_atom_beyond_those_A": 3.21, "Voronoi_volume_A3": 12.8}, "nearest_atom_to_that_site_now_A": 2.41, "Ag_to_that_A": 2.49, "over_the_lowest_form_eV": {"r²SCAN": 0.12}}, {"form": "F", "Ag": {"height_A": -1.13, "neighbours_A": {"Cu": [2.55, 2.59, 2.59, 2.6, 2.62, 2.64, 2.69, 2.73], "Al": [2.57]}, "next_atom_beyond_those_A": 3.1, "Voronoi_volume_A3": 15.3, "from_the_nearest_Cu_site_A": 0.32, "Bader_charge_e": -0.52}, "emptiest_Cu_site_before_it_was_emptied": {"height_A": -1.1, "neighbours_A": {"Cu": [2.51, 2.52, 2.54, 2.55, 2.55, 2.55, 2.57, 2.59, 2.6], "Al": [2.71, 2.82, 3.17], "N": [2.97]}, "next_atom_beyond_those_A": 3.63, "Voronoi_volume_A3": 12.8}, "nearest_atom_to_that_site_now_A": 2.29, "Ag_to_that_A": 2.29, "over_the_lowest_form_eV": {"r²SCAN": 0.24}}, {"form": "G", "Ag": {"height_A": -1.11, "neighbours_A": {"Al": [2.57], "Cu": [2.58, 2.59, 2.59, 2.6, 2.6, 2.62, 2.63, 2.64, 2.67]}, "next_atom_beyond_those_A": 3.09, "Voronoi_volume_A3": 13.7, "from_the_nearest_Cu_site_A": 0.11}, "emptiest_Cu_site_before_it_was_emptied": {"height_A": -3.2, "neighbours_A": {"Cu": [2.53, 2.53, 2.53, 2.53, 2.53, 2.53, 2.55, 2.55, 2.55, 2.57, 2.57, 2.57]}, "next_atom_beyond_those_A": 3.54, "Voronoi_volume_A3": 11.7}, "nearest_atom_to_that_site_now_A": 2.48, "Ag_to_that_A": 3.58, "over_the_lowest_form_eV": {"r²SCAN": 0.26}}], "lowest_form_over_the_lowest_state_of_Ag_here_eV": {"r²SCAN": 0.97, "PBEsol": 1.07, "RPBE": 0.87}, "main_hops": [{"hop": 1, "between_forms": ["one that isn't listed", "one that isn't listed"], "atoms_that_move_A": [["Cu", 2.41]], "Cu_at_the_top": {"height_A": -2.29, "neighbours_A": {"Cu": [2.35, 2.36, 2.37, 2.37, 2.67, 2.68, 2.69, 2.76]}, "next_atom_beyond_those_A": 3.15, "Voronoi_volume_A3": 14.4}, "top_over_the_lowest_form_eV": {"r²SCAN": 0.77}}, {"hop": 2, "between_forms": ["G", "F"], "atoms_that_move_A": [["Cu", 2.51]], "Cu_at_the_top": {"height_A": -2.15, "neighbours_A": {"Cu": [2.33, 2.38, 2.4, 2.41, 2.67, 2.73, 2.81], "Ag": [2.72]}, "next_atom_beyond_those_A": 3.26, "Voronoi_volume_A3": 15.1}, "top_over_its_two_ends_eV": {"r²SCAN": [0.51, 0.53]}, "top_over_the_lowest_form_eV": {"r²SCAN": 0.77}}, {"hop": 3, "between_forms": ["D", "E"], "atoms_that_move_A": [["Ag", 2.44]], "Ag_at_the_top": {"height_A": -1.12, "neighbours_A": {"Cu": [2.44, 2.46, 2.48, 2.81, 2.82], "Al": [2.57]}, "next_atom_beyond_those_A": 3.07, "Voronoi_volume_A3": 17.1, "Bader_charge_e": -0.41}, "top_over_its_two_ends_eV": {"r²SCAN": [0.67, 0.65]}, "top_over_the_lowest_form_eV": {"r²SCAN": 0.77}}, {"hop": 4, "between_forms": ["E", "one that isn't listed"], "atoms_that_move_A": [["Cu", 2.44]], "Cu_at_the_top": {"height_A": -1.13, "neighbours_A": {"Cu": [2.3, 2.36, 2.37, 2.72, 2.76], "Al": [2.59]}, "next_atom_beyond_those_A": 2.94, "Voronoi_volume_A3": 16.0, "Bader_charge_e": -0.35}, "top_over_the_lowest_form_eV": {"r²SCAN": 0.78}}], "lowest_route_along_[-101]": {"hops_in_a_repeat": 25, "repeat_A": {"[-101]": 2.53, "[1-21]": 8.76}, "highest_hop": 4, "migration_barrier_eV": {"r²SCAN": 0.78, "PBEsol": 0.79, "RPBE": 0.66}}, "lowest_route_along_[1-21]": {"hops_in_a_repeat": 25, "repeat_A": {"[-101]": 2.53, "[1-21]": 8.76}, "highest_hop": 4, "migration_barrier_eV": {"r²SCAN": 0.78, "PBEsol": 0.79, "RPBE": 0.66}}}, {"defect": "Ag as an interstitial, or on a site beside an interstitial Cu atom", "not_calculated": "The learned potential put this defect's forms, and any routes that it found, over 1 eV above another's."}], "result": {"in the perfect crystal": {"carried_in_r²SCAN_by": "Ag in place of Cu, with one Cu vacancy", "activation_energy_eV": {"r²SCAN": 1.8, "PBEsol": 1.92, "RPBE": 1.56}}, "along [-101]": {"carried_in_r²SCAN_by": "Ag in place of Cu, with one Cu vacancy", "activation_energy_eV": {"r²SCAN": 1.74, "PBEsol": 1.86, "RPBE": 1.53}}, "along [1-21]": {"carried_in_r²SCAN_by": "Ag in place of Cu, with one Cu vacancy", "activation_energy_eV": {"r²SCAN": 1.74, "PBEsol": 1.86, "RPBE": 1.53}}, "segregation_energy_eV_negative_if_bound": {"r²SCAN": -0.27, "PBEsol": -0.26, "RPBE": -0.28}, "easiest_top_over_the_lowest_state_in_the_perfect_crystal_eV": {"r²SCAN": 1.47, "PBEsol": 1.59, "RPBE": 1.25}, "easiest_direction_less_the_perfect_crystal_eV": {"r²SCAN": -0.06, "PBEsol": -0.06, "RPBE": -0.03}, "agreement": "In r²SCAN and PBEsol the activation energy is lower along the interface. In RPBE the difference is within 0.05 eV of zero. They span 0.03 eV, or 50% of the largest.", "with_the_segregation_energy_counted": {"about": "That difference plus the segregation energy is the change in the activation energy of the flux of Ag, while it's dilute and in equilibrium with the perfect crystal. A strongly bound one soon fills its sites, and then gains less.", "easiest_direction_less_the_perfect_crystal_eV": {"r²SCAN": -0.33, "PBEsol": -0.33, "RPBE": -0.31}, "agreement": "The methods agree on the sign. In r²SCAN, PBEsol and RPBE that flux has a lower activation energy along the interface. They span 0.02 eV, or 6% of the largest."}, "log10_rates": {"about": "The common logarithm of (kT/h) exp(−E/kT), per second, with that activation energy as E. The prefactor is assumed, and entropies and correlation are left out, so it may be off by a few powers of ten.", "at_100_C": {"easiest direction": {"r²SCAN": -10.6, "PBEsol": -12.2, "RPBE": -7.8, "spread": 4.4}, "perfect crystal": {"r²SCAN": -11.4, "PBEsol": -13.0, "RPBE": -8.2, "spread": 4.8}}, "at_400_C": {"easiest direction": {"r²SCAN": 0.1, "PBEsol": -0.8, "RPBE": 1.7, "spread": 2.5}, "perfect crystal": {"r²SCAN": -0.3, "PBEsol": -1.2, "RPBE": 1.5, "spread": 2.7}}}}, "structures": {"of": "Ag in place of Cu, with one Cu vacancy, at the interface, relaxed in r²SCAN", "cell_A": [[8.849, 2.1896, 0.0], [-6.3207, 6.5687, 0.0], [0.0, 0.0, 24.834]], "interface_at_z_A": 12.42, "symbols": "Al Al Al Al Al Al Al Al Al N N N N N N N N N Cu Cu Cu Cu Cu Cu Cu Cu Cu Cu Cu Cu Cu Al Al Al Al Al Al Al Al Al N N N N N N N N N Al Al Al Al Al Al Al Al Al N N N N N N N N N Al Al Al Al Al Al Al Al Al N N N N N N N N N Cu Cu Cu Cu Cu Cu Cu Cu Cu Cu Cu Cu Cu Cu Cu Cu Cu Cu Cu Cu Cu Cu Cu Cu Cu Cu Cu Cu Cu Cu Cu Cu Cu Cu Cu Cu Cu Cu Cu Cu Cu Cu Cu Cu Cu Cu Cu Cu Cu Cu Cu Cu Cu Cu Cu Cu Cu Cu Cu Cu Cu Cu Cu Cu Cu Cu Cu Cu Cu Cu Cu Cu Cu Cu Cu Cu Ag", "lowest_form_A": [[5.48, 3.16, 21.19], [3.37, 5.35, 21.19], [2.53, 2.42, 21.19], [1.27, 7.54, 21.16], [0.42, 4.62, 21.19], [-0.42, 1.7, 21.16], [-1.68, 6.8, 21.19], [-2.52, 3.89, 21.19], [-4.64, 6.07, 21.16], [-0.42, 8.02, 21.77], [3.8, 3.64, 21.85], [-3.37, 7.29, 21.77], [1.68, 5.84, 21.77], [0.85, 2.91, 21.77], [2.53, 8.75, 21.7], [-1.26, 5.1, 21.88], [-2.1, 2.18, 21.77], [4.64, 6.56, 21.77], [5.02, 4.36, 23.67], [3.93, 6.62, 23.66], [2.53, 8.75, 23.65], [-1.42, 2.16, 23.68], [-2.51, 4.45, 23.75], [-3.72, 6.71, 23.68], [1.15, 2.27, 23.66], [-0.07, 4.35, 23.75], [-1.2, 6.51, 23.75], [3.81, 2.22, 23.67], [2.56, 4.34, 23.67], [1.36, 6.43, 23.68], [6.31, 2.04, 23.66], [-0.43, 8.01, 13.59], [3.79, 3.66, 13.61], [2.95, 0.73, 13.61], [1.69, 5.82, 13.58], [0.82, 2.92, 13.58], [2.52, 8.75, 13.6], [-1.26, 5.1, 13.59], [6.72, 4.38, 13.59], [-4.2, 4.38, 13.58], [5.48, 3.15, 14.25], [3.38, 5.36, 14.25], [2.52, 2.43, 14.24], [1.26, 7.53, 14.23], [0.42, 4.62, 14.25], [-0.43, 1.7, 14.24], [-1.69, 6.81, 14.25], [-2.53, 3.89, 14.25], [-4.64, 6.08, 14.25], [5.48, 3.16, 16.15], [3.37, 5.35, 16.15], [2.52, 2.43, 16.15], [1.26, 7.53, 16.15], [0.42, 4.61, 16.15], [-0.43, 1.7, 16.15], [-1.68, 6.81, 16.15], [-2.53, 3.89, 16.15], [-4.64, 6.08, 16.16], [-0.42, 8.02, 16.76], [3.79, 3.64, 16.76], [-3.37, 7.3, 16.76], [1.68, 5.83, 16.76], [0.84, 2.91, 16.77], [2.52, 8.75, 16.75], [-1.26, 5.11, 16.77], [6.74, 4.38, 16.76], [4.64, 6.56, 16.77], [-0.42, 8.02, 18.67], [3.79, 3.64, 18.66], [-3.37, 7.29, 18.67], [1.68, 5.83, 18.67], [0.84, 2.92, 18.67], [2.53, 8.75, 18.66], [-1.26, 5.1, 18.66], [6.74, 4.38, 18.67], [4.64, 6.56, 18.67], [5.47, 3.16, 19.28], [3.37, 5.34, 19.28], [2.54, 2.43, 19.28], [1.26, 7.53, 19.26], [0.42, 4.62, 19.28], [-0.42, 1.7, 19.26], [-1.68, 6.8, 19.28], [-2.52, 3.89, 19.29], [-4.63, 6.08, 19.26], [6.31, 3.6, 0.88], [5.08, 5.82, 0.9], [-5.04, 5.85, 0.86], [-0.02, 1.45, 0.86], [-1.27, 3.62, 0.94], [-2.54, 5.85, 0.94], [2.5, 1.49, 0.88], [1.27, 3.66, 0.9], [0.03, 5.83, 0.94], [5.04, 1.44, 0.9], [3.8, 3.64, 0.91], [2.58, 5.84, 0.88], [1.28, 8.0, 0.86], [7.59, 2.9, 2.95], [-2.53, 2.9, 2.98], [-3.79, 5.1, 2.96], [1.26, 0.72, 2.95], [0.01, 2.91, 2.97], [-1.26, 5.1, 2.99], [-2.53, 7.3, 2.98], [2.53, 2.91, 2.97], [1.28, 5.1, 2.98], [0.01, 7.29, 2.98], [5.06, 2.91, 2.97], [3.8, 5.1, 2.97], [2.54, 7.29, 2.95], [-2.53, 4.37, 5.04], [-3.79, 6.56, 5.02], [1.27, 2.17, 5.02], [0.0, 4.36, 5.04], [-1.25, 6.56, 5.04], [3.8, 2.18, 5.04], [2.54, 4.36, 5.03], [1.27, 6.55, 5.03], [6.33, 2.18, 5.04], [5.06, 4.36, 5.04], [3.8, 6.55, 5.02], [2.53, 8.74, 5.01], [-1.27, 2.18, 5.03], [-1.27, 3.64, 7.11], [-2.52, 5.82, 7.1], [2.54, 1.45, 7.08], [1.27, 3.64, 7.09], [0.0, 5.83, 7.12], [5.06, 1.46, 7.12], [3.81, 3.62, 7.11], [2.54, 5.8, 7.09], [1.26, 8.01, 7.08], [6.31, 3.63, 7.12], [5.06, 5.81, 7.1], [-5.05, 5.82, 7.07], [-0.0, 1.44, 7.07], [0.0, 2.91, 9.14], [-1.25, 5.09, 9.19], [-2.52, 7.26, 9.13], [2.53, 2.91, 9.11], [1.27, 5.1, 9.16], [-0.02, 7.32, 9.16], [3.81, 5.04, 9.16], [2.53, 7.28, 9.1], [7.59, 2.92, 9.11], [-2.53, 2.88, 9.17], [-3.79, 5.05, 9.14], [1.3, 0.71, 9.1], [1.25, 2.17, 11.18], [0.03, 4.36, 11.32], [-1.21, 6.52, 11.29], [2.51, 4.43, 11.26], [1.27, 6.6, 11.2], [6.43, 2.23, 11.2], [5.11, 4.45, 11.3], [3.78, 6.56, 11.19], [2.56, 8.76, 11.11], [-1.22, 2.19, 11.21], [-2.51, 4.37, 11.31], [-3.8, 6.5, 11.2], [3.87, 2.2, 11.28]], "top_of_the_easiest_route_A": [[5.48, 3.16, 21.19], [3.37, 5.35, 21.19], [2.53, 2.42, 21.19], [1.27, 7.54, 21.16], [0.42, 4.62, 21.19], [-0.42, 1.7, 21.16], [-1.68, 6.8, 21.19], [-2.52, 3.89, 21.19], [-4.64, 6.07, 21.16], [-0.42, 8.02, 21.77], [3.8, 3.64, 21.85], [-3.37, 7.29, 21.77], [1.68, 5.84, 21.77], [0.85, 2.91, 21.77], [2.53, 8.75, 21.7], [-1.26, 5.1, 21.88], [-2.1, 2.18, 21.77], [4.64, 6.56, 21.77], [5.02, 4.36, 23.67], [3.93, 6.62, 23.66], [2.53, 8.75, 23.65], [-1.42, 2.16, 23.68], [-2.51, 4.45, 23.75], [-3.72, 6.71, 23.68], [1.15, 2.27, 23.66], [-0.07, 4.35, 23.75], [-1.2, 6.51, 23.75], [3.81, 2.22, 23.67], [2.56, 4.34, 23.67], [1.36, 6.43, 23.68], [6.31, 2.04, 23.66], [-0.43, 8.05, 13.58], [3.77, 3.71, 13.58], [2.95, 0.76, 13.62], [1.68, 5.85, 13.6], [0.84, 2.95, 13.59], [2.51, 8.8, 13.6], [-1.26, 5.13, 13.61], [6.75, 4.43, 13.6], [-4.18, 4.4, 13.58], [5.47, 3.21, 14.21], [3.37, 5.41, 14.24], [2.52, 2.47, 14.26], [1.26, 7.56, 14.24], [0.42, 4.65, 14.27], [-0.42, 1.73, 14.26], [-1.68, 6.84, 14.26], [-2.52, 3.92, 14.28], [-4.64, 6.1, 14.23], [5.48, 3.19, 16.13], [3.37, 5.38, 16.15], [2.53, 2.45, 16.16], [1.26, 7.56, 16.15], [0.42, 4.64, 16.16], [-0.42, 1.72, 16.16], [-1.68, 6.83, 16.16], [-2.52, 3.91, 16.17], [-4.63, 6.09, 16.15], [-0.42, 8.05, 16.76], [3.8, 3.67, 16.76], [-3.37, 7.32, 16.76], [1.69, 5.85, 16.77], [0.85, 2.94, 16.78], [2.53, 8.77, 16.75], [-1.26, 5.13, 16.78], [6.74, 4.39, 16.77], [4.64, 6.58, 16.77], [-0.42, 8.04, 18.66], [3.8, 3.66, 18.66], [-3.37, 7.3, 18.66], [1.69, 5.84, 18.67], [0.85, 2.93, 18.67], [2.53, 8.76, 18.66], [-1.26, 5.12, 18.67], [6.74, 4.39, 18.67], [4.64, 6.57, 18.67], [5.47, 3.17, 19.28], [3.37, 5.35, 19.28], [2.54, 2.44, 19.28], [1.26, 7.55, 19.26], [0.42, 4.63, 19.29], [-0.42, 1.71, 19.26], [-1.68, 6.82, 19.28], [-2.52, 3.9, 19.29], [-4.63, 6.09, 19.26], [6.31, 3.58, 0.88], [5.08, 5.8, 0.9], [-5.04, 5.83, 0.86], [-0.01, 1.43, 0.86], [-1.27, 3.6, 0.94], [-2.54, 5.83, 0.94], [2.5, 1.46, 0.88], [1.27, 3.64, 0.9], [0.03, 5.81, 0.94], [5.04, 1.42, 0.9], [3.8, 3.62, 0.9], [2.58, 5.82, 0.88], [1.28, 7.98, 0.86], [7.6, 2.86, 2.95], [-2.52, 2.85, 2.98], [-3.78, 5.05, 2.97], [1.27, 0.67, 2.95], [0.01, 2.86, 2.97], [-1.25, 5.05, 2.99], [-2.52, 7.24, 2.97], [2.54, 2.86, 2.96], [1.28, 5.05, 2.97], [0.01, 7.25, 2.97], [5.07, 2.86, 2.97], [3.81, 5.05, 2.97], [2.54, 7.24, 2.95], [-2.52, 4.3, 5.06], [-3.78, 6.48, 5.03], [1.28, 2.1, 5.02], [0.01, 4.29, 5.04], [-1.26, 6.48, 5.04], [3.81, 2.1, 5.01], [2.54, 4.29, 5.02], [1.27, 6.48, 5.02], [6.33, 2.11, 5.03], [5.07, 4.3, 5.03], [3.8, 6.48, 5.03], [2.54, 8.68, 5.02], [-1.25, 2.11, 5.03], [-1.26, 3.54, 7.14], [-2.53, 5.72, 7.13], [2.55, 1.35, 7.08], [1.27, 3.54, 7.08], [-0.01, 5.73, 7.1], [5.07, 1.35, 7.09], [3.8, 3.53, 7.06], [2.52, 5.73, 7.06], [1.28, 7.92, 7.07], [6.34, 3.56, 7.1], [5.07, 5.73, 7.12], [-5.03, 5.72, 7.09], [0.03, 1.36, 7.08], [0.02, 2.8, 9.16], [-1.26, 4.99, 9.2], [-2.51, 7.16, 9.16], [2.53, 2.79, 9.12], [1.25, 4.99, 9.14], [0.02, 7.19, 9.14], [5.1, 2.81, 9.11], [3.74, 4.93, 9.08], [2.56, 7.14, 9.12], [7.63, 2.81, 9.11], [-2.55, 2.78, 9.26], [-3.8, 4.91, 9.24], [1.32, 0.58, 9.12], [1.28, 1.98, 11.22], [0.04, 4.24, 11.32], [-1.15, 6.46, 11.29], [2.41, 4.24, 11.26], [1.34, 6.44, 11.17], [6.49, 2.07, 11.18], [4.47, 5.4, 11.29], [2.6, 8.59, 11.12], [-1.2, 2.06, 11.24], [-2.35, 4.3, 11.38], [-3.77, 6.33, 11.25], [3.92, 2.16, 11.35]]}, "run_times": ["search for forms and paths on the learned potential PET-MAD, 17 runs (107 to 163 atoms): 2 to 5,897 s each on 8 vCPUs (AMD EPYC, Intel Xeon).", "search for forms and paths on the learned potential PET-MAD, 2 runs (162 to 164 atoms): 1,863 to 13,494 s each on 16 vCPUs (AMD EPYC, Intel Xeon).", "force constants on the learned potential PET-MAD, from which DFT's optimiser starts, 22 runs (162 to 163 atoms): 44 to 360 s each on 8 vCPUs (AMD EPYC, Intel Xeon).", "r²SCAN relaxations of forms, paths and saddles in the DFT code, 24 runs (162 to 163 atoms): 12 to 122 s each on one H100.", "r²SCAN single point, with a search for lower electronic states, in the DFT code, 16 runs (108 to 163 atoms): 42 to 56 s each on one H100.", "PBEsol stresses of the perfect crystal, for its lattice, in the DFT code (1 atoms): 4 s on 16 vCPUs (AMD EPYC).", "PBEsol single point, with a search for lower electronic states, in the DFT code, 10 runs (107 to 163 atoms): 24 to 54 s each on one H100.", "RPBE stresses of the perfect crystal, for its lattice, in the DFT code (1 atoms): 5 s on 16 vCPUs (AMD EPYC).", "RPBE single point, with a search for lower electronic states, in the DFT code, 10 runs (107 to 163 atoms): 23 to 34 s each on one H100.", "r²SCAN single point, with a search for lower electronic states, in the DFT code (163 atoms): 42 s on one H200.", "PBEsol single point, with a search for lower electronic states, in the DFT code (163 atoms): 27 s on one H200.", "RPBE single point, with a search for lower electronic states, in the DFT code (163 atoms): 27 s on one H200.", "r²SCAN relaxations of forms, paths and saddles in the DFT code, 5 runs (107 to 108 atoms): 128 to 854 s each on 8 vCPUs (AMD EPYC, Intel Xeon).", "r²SCAN single point, with a search for lower electronic states, in the DFT code, 4 runs (107 atoms): 468 to 1,140 s each on 16 vCPUs (AMD EPYC, Intel Xeon)."]}